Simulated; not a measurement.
{"formula": "Li6Sr3Pb5", "space_group": "Immm", "property": "Bader charges", "method": {"name": "r²SCAN, with Bader's analysis of the density", "program": "our DFT code", "known_error": "In our tests on over 100 crystals, our DFT code's and VASP's mean charges of an element differed by 0.01 e in the median, and by about 0.3 e at most, in perchlorates, where our DFT code's match a calculation with all the electrons."}, "notes": ["Sites are numbered by element in the order of the structure's list, and are given only where an element's atoms differ by 0.05 e or more.", "A Bader charge is not an oxidation state: in a salt it's usually smaller, and in an alloy it also counts how the atoms share the space.", "Our own script averages the atoms' charges, and gives any maximum of the density on a bond between two like atoms of a non-metal or metalloid to those atoms.", "Electrons between the atoms, as in an electride, count as an atom's unless the density has a maximum there.", "The values leave out spin–orbit coupling."], "values": {"mean_charges_e": {"Li": 0.85, "Sr": 1.32, "Pb": -1.81}, "charges_of_unlike_sites_e": {"Pb1": -2.6, "Pb2": -1.61}, "mean_basin_volumes_Å3": {"Li": 4.2, "Sr": 22.5, "Pb": 54.2}}, "structure": {"cell": {"a": 4.957, "b": 10.052, "c": 14.591}, "sites": [["Li", "4g", 0, 0.3295, 0], ["Li", "8l", 0, 0.2109, 0.3606], ["Sr", "2b", 0, 0.5, 0.5], ["Sr", "4j", 0.5, 0, 0.2921], ["Pb", "2c", 0.5, 0.5, 0], ["Pb", "8l", 0, 0.1479, 0.1519]], "relaxed_in": "r²SCAN", "starting_structure": "a calculated one from the Alexandria database"}, "ground_state": {"method": "r²SCAN", "program": "our DFT code", "energy_above_hull_meV_per_atom": 26, "magnetic_order": "none"}, "notes_on_the_results": {"notes": ["The remaining notes are on the crystal's structure and ground state.", "Spin–orbit coupling takes the ground state's density of states at the Fermi level from 0.32 to 0.23 per eV per atom."]}, "run_times": {"this_property": ["Our DFT code, r²SCAN single point with Bader charges (14 atoms, 288 k-points): 7 s on 16 vCPUs (AMD EPYC)."]}}